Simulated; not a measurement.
{"formula": "CsKBeBr4", "space_group": "P2_1/m", "property": "Bader charges", "method": {"name": "r²SCAN+rVV10, with Bader's analysis of the density", "program": "our DFT code", "known_error": "In our tests on over 100 crystals, our DFT code's and VASP's mean charges of an element differed by 0.01 e in the median, and by about 0.3 e at most, in perchlorates, where our DFT code's match a calculation with all the electrons."}, "notes": ["A Bader charge is not an oxidation state: in a salt it's usually smaller, and in an alloy it also counts how the atoms share the space.", "Our own script averages the atoms' charges, and gives any maximum of the density on a bond between two like atoms of a non-metal or metalloid to those atoms.", "The remaining notes are on the crystal's structure and ground state.", "The gap of a halide in r²SCAN+rVV10 is typically 25 to 35% too narrow, by our tests."], "structure": {"cell": {"a": 6.553, "b": 7.272, "c": 9.724, "beta": 106.2}, "sites": [["Cs", "2e", 0.2444, 0.25, 0.3982], ["K", "2e", 0.6697, 0.25, 0.9707], ["Be", "2e", 0.1282, 0.25, 0.7848], ["Br", "2e", 0.1789, 0.25, 0.02], ["Br", "2e", 0.7928, 0.25, 0.6667], ["Br", "4f", 0.2817, 0.0027, 0.7323]], "relaxed_in": "r²SCAN+rVV10", "starting_structure": "a calculated one from the Alexandria database"}, "values": {"mean_charges_e": {"Cs": 0.86, "K": 0.85, "Be": 1.69, "Br": -0.85}, "mean_basin_volumes_Å3": {"Cs": 38.7, "K": 21.2, "Be": 2.1, "Br": 40.1}}, "ground_state": {"method": "r²SCAN+rVV10", "program": "our DFT code", "energy_above_hull_meV_per_atom": 0, "magnetic_order": "none"}, "run_times": {"this_property": ["Our DFT code, r²SCAN+rVV10 single point with Bader charges (14 atoms, 90 k-points): 13 s on 16 vCPUs (Intel Xeon)."]}}